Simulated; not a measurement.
{"formula": "C7H11ClN2O2S", "space_group": "P-1", "property": "refractive index and optical absorption", "method": {"name": "r²SCAN+rVV10 by independent particles, moved to HSE06's gap, without excitons, local fields, phonons or spin–orbit coupling", "program": "dft", "known_error": "In our tests on three crystals of molecules or rare-gas atoms the refractive index was 6 to 9% too high, partly because their relaxed cells are denser than the measured ones."}, "notes": ["Local fields, which are strong in a molecule or a molecular ion, would lower the index most along its bonds, and can halve the birefringence, though they hardly changed a carbonate's.", "The onsets rest on HSE06's gap, which is too narrow in such crystals, and leave out excitons, which lower a real edge and so take back much of that error, or reverse it. In our two tests, that gap lay 0.3 and 0.4 eV above the measured edge of absorption.", "Coordinates of k are in the reciprocal axes of the conventional cell.", "The remaining notes are on the crystal's structure and ground state.", "In a crystal of molecules, the gap in r²SCAN+rVV10 was typically 35 to 45% narrower than by G₀W₀ in our tests."], "structure": {"cell": {"a": 6.583, "b": 8.412, "c": 8.685, "alpha": 80.32, "beta": 86.1, "gamma": 83.79}, "sites": [["C", "2i", 0.067, 0.2976, 0.4458], ["C", "2i", 0.0952, 0.8655, 0.3459], ["C", "2i", 0.1947, 0.4972, 0.1881], ["C", "2i", 0.213, 0.8187, 0.6005], ["C", "2i", 0.2385, 0.0273, 0.1258], ["C", "2i", 0.2397, 0.8914, 0.4442], ["C", "2i", 0.3231, 0.7558, 0.8577], ["H", "2i", 0.0348, 0.547, 0.1848], ["H", "2i", 0.1668, 0.2497, 0.6758], ["H", "2i", 0.1757, 0.7921, 0.913], ["H", "2i", 0.2, 0.0661, 0.0048], ["H", "2i", 0.224, 0.4036, 0.1144], ["H", "2i", 0.2297, 0.1324, 0.1851], ["H", "2i", 0.2981, 0.5907, 0.1509], ["H", "2i", 0.3361, 0.6263, 0.853], ["H", "2i", 0.3673, 0.9607, 0.4037], ["H", "2i", 0.389, 0.9586, 0.1344], ["H", "2i", 0.4474, 0.7864, 0.9197], ["O", "2i", 0.0843, 0.9233, 0.1957], ["O", "2i", 0.3427, 0.8457, 0.7006], ["N", "2i", 0.0581, 0.2271, 0.5978], ["N", "2i", 0.0634, 0.7261, 0.6544], ["S", "2i", 0.2612, 0.4219, 0.3872], ["Cl", "2i", 0.362, 0.3088, 0.8024]], "relaxed_in": "r²SCAN+rVV10", "starting_structure": "a measured one from the Crystallography Open Database"}, "values": {"refractive_index_at_long_wavelengths": 1.75, "electronic_permittivity": 3.07, "refractive_index_at_589_nm": 1.79, "refractive_index_at_589_nm_by_polarisation": {"at 39° from b": 1.56, "at 23° from c": 1.88, "at 41° from a": 1.92}, "birefringence_at_long_wavelengths": 0.312, "birefringence_at_589_nm": 0.356, "abbe_number": 24, "onset_of_direct_absorption_at_1_per_μm_eV": 4.34, "onset_above_band_gap_eV": 0.03, "onset_of_direct_absorption_at_10_per_μm_eV": 4.39, "direct_absorption_at_589_nm_per_μm": 0, "efficiency_of_an_ideal_solar_cell_0.5_μm_thick_by_direct_absorption_percent": 0.0}, "ground_state": {"method": "r²SCAN+rVV10", "program": "dft", "energy_above_hull_meV_per_atom": 233, "magnetic_order": "none"}, "notes_on_the_results": {"notes": ["Every transition is moved up by 0.82 eV, which makes the least direct gap 4.34 eV, as in HSE06. The band gap in HSE06 is 4.31 eV, and without phonons nothing is absorbed between the two.", "The transition across r²SCAN+rVV10's least direct gap, at the zone-boundary point k = (0, 0, 0.5), is weak: its Kane energy 2|p|²/m is 0.68 eV, as a mean over polarisations. The first transition at that point whose mean Kane energy is 1 eV or more lies 0.60 eV higher. But absorption is strong just above that gap, so the transition across the least direct gap doesn't describe the edge.", "Some polarisation reaches 1 per μm at 4.34 eV, and at 4.56 eV all of them do, a spread of 0.23 eV. The first polarisation lies at 55° from c and the last at 30° from b, 90° apart.", "Up to 11 eV, the mean ε₂, smoothed by 0.1 eV, has 6 peaks, of which the lowest in energy and the most prominent are 2.4 at 4.7 eV, 3.3 at 6.3 eV, 2.6 at 6.8 eV and 2.4 at 9.4 eV."]}, "run_times": {"this_property": ["HSE06 single point with band energies (48 atoms, 12 k-points, bands at 8 k-points): 31 s on 16 vCPUs (AMD EPYC).", "r²SCAN+rVV10 single point with independent-particle optics (48 atoms, 45 k-points, 189 bands, k·p interpolation between the k-points): 37 s on 16 vCPUs (AMD EPYC).", "r²SCAN+rVV10 single point with independent-particle optics (48 atoms, 45 k-points, 1 k-point for the optics, 73 empty bands): 25 s on 16 vCPUs (AMD EPYC).", "Together these used 25 vCPU-minutes."]}}